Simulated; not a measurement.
{"material": "amorphous Hf₆₆Si₃₄ oxide", "family": "optical oxide films and glasses", "design": {"base": "Hf", "second": "Si", "second_percent": 34, "third": null, "third_percent": 0, "fourth": null, "fourth_percent": 0}, "nominal_atomic_percent": {"Hf": 22.0, "O": 66.67, "Si": 11.33}, "method": "The learned potential PET-MAD-S 1.6 cooled 6 melts of about 100 atoms (starting temperature 4000 to 4400 K) at 88 to 97 K/ps, with its pressure corrected to DFT's, to 45% of their starting temperature, and then to 300 K in a few ps. r²SCAN+rVV10 then relaxed each glass's atoms and volume at 0 K. Springs kept the hot anions from pairing. So fast a quench leaves more disorder than a real glass has, and the composition may really crystallise or unmix. VASP then calculated the cells in r²SCAN+rVV10 at one k-point, without spin. A cell counts as relaxed if no force is over 0.15 eV/Å. A learned potential proposes how the ions follow a strain or a field, and directions in which it slides are pinned. That can leave one cell's modulus a fifth too high. The moduli are Voigt's averages, an upper bound. Neighbours are counted within 1.32 times the cation's usual distance to its three nearest anions, and their means are over the cations. The mean bond length averages each kind of bond's median. The formation energy is from the elements' crystals and molecules, whose runs had their own cutoff and k-meshes, with no correction. The electrons' responses are plain r²SCAN's. The spectrum is of independent electrons on a finer mesh, with the empty bands raised by HSE06's shift. Tauc's line is fitted where α is 30,000 to 200,000 per cm, and no gap is given where it ends well below the cells' lowest transitions. The index is at 633 nm, from ε∞ in a finite field, with that spectrum's dispersion.", "check_against_measurements": {"summary": "Against measurements on dense films and bulk glasses of oxides and oxynitrides, this method's mean error, and its root-mean-square error in a change, were: density 1% low and 5% (45 cases); Young's modulus 18% low and 21% (29 cases); index 1% high and 3% (34 cases); dielectric constant κ 3% low and 37% (76 cases); Tauc gap 13% low and 23% (31 cases, and 1 with no value). Over amorphous materials of all sorts, they were 1% high and 2% for 50 bond lengths, and 1% high and 13% for 53 coordination numbers. No formation energy or thermal conductivity was compared.", "properties": {"density": {"bar": "met", "least_change_taken_as_resolved": "12%"}, "Young's modulus": {"bar": "missed, with an error in a change of 21% (23% among films), against a bar of 11% and 64% for predicting no change", "least_change_taken_as_resolved": "26%"}, "refractive index": {"bar": "missed, with an error in a change of 4.1% among films, against a bar of 3.5% and 19% for predicting no change", "least_change_taken_as_resolved": "7%"}, "dielectric constant κ": {"bar": "missed, with an error in a change of 37% (45% among films), against a bar of 15% and 90% for predicting no change", "least_change_taken_as_resolved": "57%"}, "Tauc gap": {"bar": "missed, with an error in a change of 23%, against a bar of 9% and 39% for predicting no change", "least_change_taken_as_resolved": "26%"}, "mean bond length": {"bar": "missed, with an error in a change of 2.7% among films, against a bar of 2% and 22% for predicting no change", "least_change_taken_as_resolved": "4%"}, "mean coordination number": {"bar": "missed, with an error in a change of 13% (15% among films), against a bar of 10% and 69% for predicting no change", "least_change_taken_as_resolved": "17%"}}}, "density_g_per_cm3": {"mean": 6.834, "standard_error": 0.078, "cells": 6}, "youngs_modulus_gpa": {"mean": 106.375, "standard_error": 6.129, "cells": 5}, "refractive_index": {"mean": 1.885, "standard_error": 0.013, "cells": 4}, "static_dielectric_constant": {"mean": 11.991, "standard_error": 0.308, "cells": 4}, "tauc_gap_ev": {"mean": 5.778, "standard_error": 0.066, "cells": 4}, "mean_coordination": {"mean": 5.405, "standard_error": 0.034, "cells": 6}, "mean_bond_length_angstrom": {"mean": 1.981, "standard_error": 0.003, "cells": 6}, "formation_energy_ev_per_atom": {"mean": -3.431, "standard_error": 0.006, "cells": 6}, "reuss_lower_bound_on_youngs_modulus_gpa": 93.893, "neighbours": {"Hf": {"O": {"number": 6.121, "median_distance_angstrom": 2.1}}, "O": {"Hf": {"number": 2.02, "median_distance_angstrom": 2.1}, "Si": {"number": 0.682, "median_distance_angstrom": 1.63}}, "Si": {"O": {"number": 4.015, "median_distance_angstrom": 1.63}}}, "spectrum": {"note": "Near and below the gap it includes the defect states that so fast a quench leaves.", "photon_energy_ev": [4.8, 5.3, 5.8, 6.3, 6.8, 7.3, 7.8, 8.3, 8.8], "epsilon_2": [0.0, 0.0, 0.021, 0.299, 1.011, 2.213, 3.24, 3.766, 3.942]}, "notes_on_the_results": {"remarks": ["Cell 2 gave no elastic constants. They came out unstable, which this method's noise can cause.", "HSE06's highest filled and lowest empty levels at Γ, which may be a defect's, lie 5.67, 5.73, 5.55, 5.85 eV apart in the cells. It puts the six levels on each side of the gap 1.14 eV further apart, on average, than r²SCAN does.", "Tauc's line is fitted to the cells' mean r²SCAN spectrum of independent electrons, raised by that much, where α is 30,000 to 200,000 cm⁻¹. α first reaches 10,000 cm⁻¹ at 6.00 eV and 100,000 cm⁻¹ at 6.65 eV.", "The cells' own indices are 1.884, 1.879, 1.919, 1.857, and those cells' mean density is 6.889 g/cm³."]}, "run_times": ["melt and quench on the learned potential PET-MAD-S 1.6 (with VASP's single points, to correct its pressure), 6 runs (99 to 102 atoms): 6,690 to 8,865 s each on 4 vCPUs (AMD EPYC).", "r²SCAN+rVV10 relaxation in VASP, 6 runs (99 to 102 atoms): 327 to 824 s each on 16 vCPUs (AMD EPYC, Intel Xeon).", "r²SCAN response to a field in VASP, 4 runs (99 to 102 atoms): 761 to 1,850 s each on 16 vCPUs (AMD EPYC, Intel Xeon).", "r²SCAN+rVV10 force constants in VASP, 4 runs (99 to 102 atoms): 438 to 1,171 s each on 16 vCPUs (AMD EPYC, Intel Xeon).", "r²SCAN+rVV10 elastic constants in VASP, 5 runs (99 to 102 atoms): 766 to 1,408 s each on 16 vCPUs (AMD EPYC, Intel Xeon).", "HSE06 levels in VASP, 4 runs (99 to 102 atoms): 138 to 237 s each on 16 vCPUs (AMD EPYC, Intel Xeon).", "r²SCAN optical spectrum in VASP, 4 runs (99 to 102 atoms): 453 to 744 s each on 16 vCPUs (AMD EPYC, Intel Xeon).", "r²SCAN+rVV10 elastic constants in VASP, with no result: 1,277 s on 16 vCPUs (AMD EPYC)."]}